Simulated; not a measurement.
{"material": "amorphous Si₅₁Al₄₉ oxynitride with 31% N", "nominal_atomic_percent": {"Al": 19.45, "N": 18.7, "O": 41.61, "Si": 20.24}, "how_its_cells_were_made": "The learned potential PET-MAD-S 1.6 cooled 6 melts of about 100 atoms (starting temperature 3700 to 4300 K) at 82 to 94 K/ps, with its pressure corrected to DFT's, to 45% of their starting temperature, and then to 300 K in a few ps. VASP, in r²SCAN+rVV10 without spin, then relaxed each glass's atoms and volume at 0 K. Springs kept the hot anions from pairing. So fast a quench leaves more disorder than a real glass has, and the composition may really crystallise or unmix.", "cell": "Number 5 of 6. One cell's values scatter about the glass's.", "atoms_in_the_cell": {"Al": 20, "N": 18, "O": 43, "Si": 20}, "structure": {"method": "A learned potential's quench, last relaxed in r²SCAN+rVV10 by our DFT code.", "cubic_cell_side_angstrom": 10.476, "positions_angstrom": {"Al": [[5.75, 10.4, 2.86], [0.72, 0.12, 5.4], [1.77, 6.58, 4.14], [9.11, 5.67, 10.42], [6.23, 0.68, 5.52], [6.6, 9.88, 8.02], [2.88, 4.41, 2.2], [8.79, 10.21, 3.93], [3.13, 2.01, 8.88], [9.52, 5.83, 5.96], [3.82, 8.21, 4.7], [9.88, 3.64, 2.39], [5.25, 8.86, 0.48], [8.09, 0.33, 9.94], [0.82, 6.07, 1.23], [0.4, 3.56, 7.47], [7.55, 3.47, 1.03], [8.95, 0.99, 6.84], [3.03, 4.77, 9.85], [9.33, 6.79, 3.09]], "N": [[5.17, 7.16, 10.26], [10.4, 2.29, 1.16], [3.16, 3.6, 3.82], [1.8, 4.18, 0.64], [8.11, 3.37, 2.72], [6.74, 3.76, 7.89], [9.1, 2.79, 7.62], [8.33, 7.17, 6.45], [0.09, 5.35, 7.43], [8.26, 4.49, 5.36], [5.82, 7.85, 4.74], [9.66, 5.44, 1.72], [4.76, 1.55, 4.79], [7.29, 2.08, 10.25], [6.36, 10.04, 9.98], [1.17, 10.2, 1.66], [3.18, 9.63, 5.75], [1.93, 1.16, 4.48]], "O": [[0.93, 7.87, 7.7], [3.65, 9.57, 0.5], [0.27, 6.42, 9.98], [0.12, 10.37, 7.19], [8.77, 3.98, 10.06], [0.09, 7.76, 2.13], [7.53, 6.16, 3.31], [3.11, 6.67, 5.18], [0.15, 9.46, 4.12], [2.04, 5.91, 2.5], [9.0, 0.17, 2.27], [7.34, 9.64, 6.2], [9.72, 0.16, 10.29], [1.3, 2.88, 8.91], [5.1, 5.93, 7.81], [4.66, 1.72, 9.62], [7.99, 0.46, 8.2], [6.17, 8.71, 2.11], [7.02, 0.19, 3.98], [4.19, 9.86, 3.5], [2.26, 8.24, 3.45], [2.89, 0.61, 7.92], [0.56, 3.55, 3.65], [2.26, 1.41, 0.0], [4.67, 3.85, 6.18], [8.34, 8.35, 4.01], [4.13, 8.55, 8.12], [6.67, 4.95, 0.71], [9.52, 0.82, 5.19], [4.12, 4.84, 0.82], [2.48, 6.07, 8.88], [5.31, 0.15, 7.11], [9.2, 8.66, 8.67], [1.35, 3.11, 6.11], [5.58, 1.09, 1.61], [6.59, 8.08, 8.14], [5.17, 6.45, 2.39], [8.09, 6.41, 9.25], [7.36, 1.91, 6.04], [10.45, 6.37, 4.49], [3.85, 3.77, 8.61], [5.85, 4.06, 3.94], [1.38, 9.5, 9.53]], "Si": [[7.8, 3.39, 6.53], [6.25, 7.35, 3.19], [5.12, 7.33, 8.58], [4.61, 3.25, 4.65], [0.98, 6.4, 8.41], [3.46, 0.45, 4.59], [1.15, 2.72, 0.12], [5.8, 1.15, 0.02], [5.11, 4.31, 7.63], [7.43, 4.41, 3.84], [7.93, 3.1, 8.95], [2.19, 10.2, 0.29], [7.39, 8.17, 5.42], [3.79, 9.94, 7.27], [0.98, 8.98, 2.81], [0.28, 9.2, 8.36], [5.38, 5.87, 0.87], [8.19, 7.48, 8.1], [1.72, 2.87, 4.53], [10.18, 0.61, 1.31]]}}, "density": {"method": "The volume that VASP's r²SCAN+rVV10 gave after the learned potential's quench.", "known_error": "It was 4% from the measured density (root mean square) in 45 oxide glasses and dense films.", "g_per_cm3": 2.95}, "thermal_conductivity": {"method": "Calculated by the harmonic theory of Allen and Feldman, in r²SCAN+rVV10 without spin, by our plane-wave PAW DFT code. That relaxed the cell's atoms again at its volume, to 0.003 eV/Å, and found its force constants by perturbation theory, at 500 eV and Γ. They were interpolated to 4×4×4 wavevectors, with the long-ranged forces of the Born charges. A mode's diffusivity sums its couplings to the others by the heat flux, and we gave that sum's delta function a Gaussian's standard deviation of 1.6 meV, which is four spacings of the lower half of the modes. The modes have Bose–Einstein statistics, and the structure is frozen at every temperature. Anharmonicity, the long free paths of sound waves, any electrons' heat and a film's interfaces are left out.", "known_error": "It usually reads low, and it failed its check on films. For about 55 bulk oxide glasses at room temperature, it gave a median 0.8 of the measured value, and 0.65 to 1.1 for eight in ten. About a quarter of those were measured as diffusivities, which we multiplied by our own heat capacities. For 19 oxide and nitride films the median was 0.8 too, but that range was 0.5 to 1.6, and it predicted the changes between one laboratory's films no better than assuming none. In–Zn and In–Ga–Zn oxides read 0.45 to 0.75, and no oxide of Hf or Zr could be checked. Other temperatures are nearly unchecked, and the cold values can be much lower still, as Si₃N₄'s was at 100 K.", "at_300_k_w_per_m_k": 1.27, "along_x_y_and_z_at_300_k_w_per_m_k": [1.24, 1.23, 1.35], "by_temperature_w_per_m_k": {"100 K": 0.506, "150 K": 0.79, "200 K": 1.0, "250 K": 1.16, "300 K": 1.27, "400 K": 1.42, "500 K": 1.52, "600 K": 1.57}}, "dielectric_response": {"method": "Perturbation theory in r²SCAN+rVV10 by our DFT code, on a shifted 2×2×2 mesh, with the ions' part from the harmonic modes at Γ. One soft mode can dominate that part in a cell.", "known_error": "These weren't themselves checked against measurements. In 356 oxide cells both constants were a median 2% above those of a method in VASP, whose static constant erred by about 25% against measured oxides. That one was 1.6 to 1.8 times too high for five of nine films with much La or Zr, and only 0.4 to 0.6 of the four highest measured constants, those of Nb₂O₅, SrTa₂O₆, LaLuO₃ and a bismuth borate.", "electronic_dielectric_constant": 3.04, "static_dielectric_constant": 7.8, "mean_born_charges_e": {"Al": 2.79, "N": -2.16, "O": -1.89, "Si": 3.22}}, "run_times": ["r²SCAN+rVV10 relaxation, perturbation theory with a field and Allen–Feldman sums in our DFT code (101 atoms): 324 s on 16 vCPUs (AMD EPYC)."]}